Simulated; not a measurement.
{"formula": "SrRhPdAl5", "space_group": "Imm2", "property": "optical response and colour of a metal", "method": {"name": "r²SCAN", "program": "dft", "known_error": "In our tests on 21 metals, its reflectance near 633 nm missed the measured one by 4 percentage points in the median, but by 19 to 28 in copper, TiN and AuAl₂, and in an earlier test by 38 in VN."}, "notes": ["The spectrum is that of independent particles, without local fields or spin–orbit coupling. The free electrons' damping isn't calculated, but taken as 0.1 eV. The transitions between bands are smeared by 0.1 eV, and their lifetimes, which would smooth peaks and dips, are left out.", "A reflectance is a flat surface's at normal incidence, and the colour is that of its mirror reflection in daylight. They and ε are means over polarisations. The film is free-standing and has that mean ε, and the sunlight is AM1.5G. The sphere is far smaller than the wavelength, and a value for a range is a mean over photon energy.", "The lowest plasmon is taken as the first energy at which ε₁ rises through zero with an ε₂ under 2, or under 5 if that zero is sharp. The strongest peak of energy loss can lie far higher. Over 8 eV ε₁ often grazes zero, so the plasmon can be many eV wide, and another zero could have counted. Its energy hasn't been tested against measurement."], "values": {"unscreened_plasma_energy_of_free_electrons_eV": 4.96, "least_unscreened_plasma_energy_over_polarisations_eV": 4.05, "polarisation_of_plasmon_and_onset": "along a", "lowest_plasmon_eV": 14.6, "interband_onset_eV": null, "reflectance_percent": {"450 nm": 50, "550 nm": 54, "633 nm": 61, "650 nm": 63}, "permittivity_at_633_nm": {"ε1": -7.3, "ε2": 12}, "interband_ε2": {"0.5 eV": 62, "0.75 eV": 47, "1 eV": 43, "1.25 eV": 31, "1.5 eV": 19, "2 eV": 11, "3 eV": 9.5, "5 eV": 6.7}, "plasmonic_quality_−ε1/ε2_at_633_nm": 0.62, "colour_CIELAB": {"L*": 79, "a*": 3, "b*": 5, "C*": 6}, "sunlight_absorbed_by_an_opaque_piece_percent": 35, "daylight_through_a_10_nm_film_percent": 35, "width_of_hyperbolic_range_eV": 0.0, "absorption_of_a_small_sphere_in_water_um2_per_um3": {"400 to 700 nm": 23, "700 to 1350 nm": 4.6}, "mean_interband_ε2_from_800_to_2500_nm": 38}, "structure": {"cell": {"a": 4.113, "b": 7.312, "c": 10.004}, "sites": [["Sr", "2a", 0, 0, 0], ["Rh", "2b", 0, 0.5, 0.2336], ["Pd", "2b", 0, 0.5, 0.7614], ["Al", "2b", 0, 0.5, 0.9994], ["Al", "4d", 0, 0.185, 0.659], ["Al", "4d", 0, 0.1914, 0.3418]], "relaxed_in": "r²SCAN", "starting_structure": "a calculated one from the Open Quantum Materials Database"}, "ground_state": {"method": "r²SCAN", "program": "dft", "energy_above_hull_meV_per_atom": 21, "magnetic_order": "none"}, "notes_on_the_results": {"notes": ["The free electrons' plasma energy is 4.96 eV (5.7 along a, 4.1 along b and 5.0 along c). The plasmon is given for light polarised along a, where the crystal conducts best. With the transitions between bands, the lowest plasmon lies at 14.60 eV, where that polarisation's ε₁ rises through zero and ε₂, with the free electrons' part, is 0.60.", "For light polarised along a, the ε₂ of the transitions between bands is already over 1 at 0.3 eV, the lowest energy that is looked at, so no onset is given. A clear window, in which it stays under 1 just above the plasmon, is looked for only where the plasmon lies under 5 eV.", "At 633 nm, depending on the polarisation, it reflects 59% along a, 65% along b and 57% along c, a contrast of 8 points.", "The absorption of a small sphere of it in water has no strong, clear peak between 0.5 and 5 eV, but rises to 80 μm² per μm³ by 5 eV. The sphere's plasmon needs ε₁ near −3.5 and a small ε₂."]}, "run_times": {"this_property": ["r²SCAN single point with independent-particle optics (8 atoms, 432 k-points, 216-point k-mesh for the optics, 92 bands, k·p interpolation between the k-points): 1.9 min on 4 vCPUs (AMD EPYC)."]}}